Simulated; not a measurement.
{"formula": "CuZn2GaSe4", "space_group": "I-42m", "property": "dielectric response", "method": {"name": "r²SCAN perturbation theory, at 0 K", "program": "dft", "known_error": "In our tests against measurements, in r²SCAN, electronic permittivities over 5, in transition metals' compounds, were typically 16% too high (12 crystals), and static ones under 20 in those compounds were 13% off (10, mostly measured at room temperature)."}, "notes": ["In our tests on crystals that have gaps under 1.5 eV and no Pb or Bi, the electronic permittivity was up to 40% off.", "Our six compounds of Cu had electronic permittivities 15 to 38% too high.", "The indices and the reflectance, at normal incidence, hold well below the gap and above the vibrations, and the polarisability is by Clausius and Mossotti's relation. A single permittivity is a mean over directions, and the single index and the reflectance follow from the mean electronic permittivity. The principal indices are listed lowest first, and the birefringence is their spread.", "Tensors have x along a and y in the plane of a and b, and a Born tensor is that of the atom at its site's listed position, with a row for each direction of the field.", "The listed frequencies are harmonic, at Γ and transverse, with each degenerate set given once. Stability away from Γ wasn't calculated.", "The static permittivity is for a cell that keeps its shape, so it leaves out any part from a piezoelectric strain.", "The remaining notes are on the crystal's structure and ground state.", "r²SCAN puts Cu's and Ag's filled d levels too high, so such a compound's gap is typically 0.6 to 1.1 eV too narrow, and can close."], "structure": {"cell": {"a": 5.64, "c": 11.201}, "sites": [["Cu", "2a", 0, 0, 0], ["Zn", "4d", 0, 0.5, 0.25], ["Ga", "2b", 0, 0, 0.5], ["Se", "8i", 0.2492, 0.2492, 0.1225]], "relaxed_in": "r²SCAN", "starting_structure": "a calculated one from the Materials Project"}, "values": {"static_permittivity": 10.4, "electronic_permittivity": 7.69, "ionic_permittivity": 2.73, "refractive_index": 2.77, "principal_refractive_indices": [2.757, 2.781, 2.781], "birefringence": 0.024, "reflectance_below_the_gap": 0.221, "electronic_polarisability_Å3_per_formula_unit": 29.4, "static_permittivity_tensor": [[10.4, 0, 0], [0, 10.4, 0], [0, 0, 10.5]], "electronic_permittivity_tensor": [[7.73, 0, 0], [0, 7.73, 0], [0, 0, 7.6]], "born_charges_e": [{"site": "Cu", "mean": 0.86, "tensor": [[0.87, 0, 0], [0, 0.87, 0], [0, 0, 0.83]]}, {"site": "Zn", "mean": 2.08, "tensor": [[2.04, -0.17, 0], [0.17, 2.04, 0], [0, 0, 2.16]]}, {"site": "Ga", "mean": 2.65, "tensor": [[2.62, 0, 0], [0, 2.62, 0], [0, 0, 2.69]]}, {"site": "Se", "mean": -1.92, "tensor": [[-1.89, 0.09, 0.41], [0.09, -1.89, 0.41], [0.29, 0.29, -1.96]]}], "infrared_active_frequencies_cm-1": [68, 87, 96, 161, 177, 203, 206, 210, 239, 242], "permittivity_that_each_adds": [0.03, 0.03, 0.02, 0.15, 0.07, 0.67, 0.19, 0.78, 0.56, 0.21], "other_optical_frequencies_cm-1": [84, 180, 180, 200, 227], "highest_polar_longitudinal_frequency_cm-1": 260}, "ground_state": {"method": "r²SCAN", "program": "dft", "energy_above_hull_meV_per_atom": 4, "magnetic_order": "none"}, "notes_on_the_results": {"notes": ["Of the 2.73 that the ions add to the mean permittivity, 0.78 comes from the vibration at 210 cm⁻¹ (kinetic energy 56% Se and 43% Zn), 0.67 from that at 203 cm⁻¹ (67% Zn and 31% Se) and 0.56 from that at 239 cm⁻¹ (54% Ga and 46% Se). The lowest vibration that adds 0.1 or more is at 161 cm⁻¹ (47% Cu, 32% Zn and 16% Se), and adds 0.15. The polar vibrations' mean frequency, weighted by what each adds and taken over inverse squares, is 210 cm⁻¹. That leaves out those under 161 cm⁻¹, which together add only 0.09.", "The lowest optical vibration's kinetic energy is 37% Se, 30% Cu and 29% Zn, and the highest one's 50% Ga and 50% Se."]}, "run_times": {"this_property": ["r²SCAN DFPT Γ-point phonons, permittivity and Born charges with their ground state (8 atoms, 147 k-points, 256-point k-mesh for the field's response in a reduced basis): 5.0 min on 16 vCPUs (AMD EPYC).", "r²SCAN DFPT permittivity and Born charges with their ground state (8 atoms, 600 k-points, 1,152-point k-mesh for the field's response in a reduced basis): 11 min on 16 vCPUs (AMD EPYC).", "Together these used 4.3 vCPU-hours."]}}